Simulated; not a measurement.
{"formula": "C8H20BiCuI5N", "space_group": "P-1", "property": "effective masses", "method": {"name": "r²SCAN+rVV10 without spin–orbit coupling or phonons, as the bare bands' conductivity masses, averaged over each edge's carriers at 300 K", "program": "The DFT code and BoltzTraP2 26.3.1"}, "notes": ["A carrier's mass is the harmonic mean over directions.", "The distance to the next band is the least at one k-point, among the states within 0.1 eV of the edge.", "A density-of-states mass gives the effective density of states at 300 K, and can lie under the conductivity mass where a band isn't parabolic.", "Spin–orbit coupling on its heavy atoms can change the masses markedly.", "Values are capped at 50 mₑ. A heavier mass is only rough, and the interpolation's noise can make it far too light.", "Coordinates of k are in the reciprocal axes of the conventional cell.", "The remaining notes are on the crystal's structure and ground state.", "r²SCAN binds monovalent Cu in halides too weakly against divalent Cu and the metal, by 0.3 to 0.5 eV for each Cu atom in our tests against measurement. So it makes the real CuCl, CuBr and CuI unstable, and halides with less Cu too stable.", "r²SCAN+rVV10 puts Cu's and Ag's filled d levels too high, so such a compound's gap is typically 0.6 to 1.1 eV too narrow, and can close.", "With spin–orbit coupling a gap in r²SCAN+rVV10 is usually too narrow, so it needn't be nearer the real one than the gap without."], "caution": "Some of these results are doubtful; see the notes after them.", "structure": {"cell": {"a": 8.469, "b": 10.606, "c": 11.22, "alpha": 91.68, "beta": 100.03, "gamma": 98.59}, "sites": [["N", "2i", 0.2215, 0.0778, 0.31], ["H", "2i", 0.0066, 0.0477, 0.3801], ["H", "2i", 0.0636, 0.8026, 0.7766], ["H", "2i", 0.0334, 0.9614, 0.1913], ["H", "2i", 0.0592, 0.7324, 0.6322], ["H", "2i", 0.0534, 0.8729, 0.421], ["H", "2i", 0.102, 0.315, 0.292], ["H", "2i", 0.1016, 0.1112, 0.138], ["H", "2i", 0.1189, 0.8038, 0.2968], ["H", "2i", 0.1617, 0.1638, 0.4633], ["H", "2i", 0.1759, 0.9398, 0.02], ["H", "2i", 0.2177, 0.7876, 0.4446], ["H", "2i", 0.2884, 0.8833, 0.1483], ["H", "2i", 0.3179, 0.246, 0.2357], ["H", "2i", 0.328, 0.0148, 0.4754], ["H", "2i", 0.3538, 0.0352, 0.0957], ["H", "2i", 0.3671, 0.3125, 0.4561], ["H", "2i", 0.3869, 0.9486, 0.3462], ["H", "2i", 0.45, 0.1324, 0.2642], ["H", "2i", 0.4496, 0.6824, 0.5975], ["H", "2i", 0.4878, 0.1912, 0.4907], ["Bi", "2i", 0.3702, 0.3759, 0.8223], ["Cu", "2i", 0.1525, 0.55, 0.048], ["C", "2i", 0.0163, 0.2328, 0.3085], ["C", "2i", 0.0976, 0.1298, 0.3725], ["C", "2i", 0.1412, 0.0285, 0.1824], ["C", "2i", 0.1598, 0.8539, 0.3856], ["C", "2i", 0.2481, 0.9688, 0.1097], ["C", "2i", 0.2837, 0.972, 0.3838], ["C", "2i", 0.3639, 0.1811, 0.3021], ["C", "2i", 0.4448, 0.2532, 0.4204], ["I", "2i", 0.079, 0.3116, 0.9677], ["I", "2i", 0.1627, 0.4426, 0.6075], ["I", "2i", 0.3176, 0.0962, 0.7496], ["I", "2i", 0.3164, 0.5622, 0.2717], ["I", "2i", 0.3734, 0.6652, 0.9249]], "relaxed_in": "r²SCAN+rVV10", "starting_structure": "a measured one from the Crystallography Open Database"}, "values": {"electron_mass_mₑ": 2.6, "electron_masses_by_direction_mₑ": {"at 18° from the normal to the bc plane": 1.3, "at 17° from [11−1]": 3.9, "at 23° from [011]": 8.6}, "electron_density_of_states_mass_mₑ": 3.4, "effective_density_of_conduction_states_at_300_K_per_cm3": 1.6e+20, "conduction_bottom_at": "zone-boundary point k = (0, 0, 0.5)", "distance_to_the_next_conduction_band_eV": 0.0, "hole_mass_mₑ": 9.0, "hole_masses_by_direction_mₑ": {"at 4° from a": 4.0, "at 5° from the normal to the ab plane": 12, "normal to the ac plane": "over 50"}, "hole_density_of_states_mass_mₑ": 5.7, "effective_density_of_valence_states_at_300_K_per_cm3": 3.4e+20, "valence_top_at": "zone-boundary point k = (0, 0.5, 0)", "distance_to_the_next_valence_band_eV": 0.08}, "ground_state": {"method": "r²SCAN+rVV10", "program": "dft", "energy_above_hull_meV_per_atom": 55, "magnetic_order": "none"}, "notes_on_the_results": {"notes": ["Holes, whose edge lies at the zone-boundary point k = (0, 0.5, 0): 4.04 mₑ at 4° from a, 12.5 at 5° from the normal to the ab plane and 230 normal to the ac plane, with a harmonic mean of 9.04. Their density-of-states mass, with all bands and valleys, is 5.74 mₑ. At the edge's own wavevector, the next band lies 0.22 eV lower. Among the states within 0.1 eV of the edge, that vertical distance falls to about 0.08 eV.", "The remaining notes are on the crystal's structure and ground state.", "The ground state's band edges weren't searched for again with spin–orbit coupling, so its gap with that may be too wide."], "on_the_method": {"known_error": "We have no test on bands as narrow as its holes', whose masses depend strongly on the functional, and whose real carriers often hop as small polarons."}}, "run_times": {"this_property": ["r²SCAN+rVV10 single point with band energies, 5 runs (72 atoms, 12 k-points): from 30 s (bands at 31 k-points) to 3.8 min (bands at 320 k-points) on 16 vCPUs (Intel Xeon), summing to 10 min.", "BoltzTraP2, band interpolation and Boltzmann transport (72 atoms, 10 bands, 516 irreducible k-points): 4 s on 4 vCPUs (AMD EPYC).", "Together these used 2.8 vCPU-hours."]}}